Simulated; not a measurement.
{"formula": "RbPt2O3", "space_group": "R-3m", "property": "refractive index and optical absorption", "method": {"name": "r²SCAN with spin–orbit coupling, by independent particles, with the shift that would give HSE06's gap without the coupling, and without excitons, local fields or phonons", "program": "dft", "known_error": "In our tests it missed 15 measured gaps of compounds of Tl, Pb or Bi by 0.4 eV on average, mostly too low, and eight refractive indices were 4% too high."}, "notes": ["Each transition is smeared by 0.1 eV, which limits how well an onset is placed.", "The onsets share the error of HSE06's gap. We have no test on such crystals, and in our tests on nine compounds of Pd, Pt or Ir without moments, none an oxide, fluoride or chloride, HSE06 missed the measured gap by 0.3 eV on average, either way.", "The remaining notes are on the crystal's structure and ground state.", "In our tests on compounds of Rh, Ir, Pd, Pt or Au with oxygen or a halogen, the gap in r²SCAN was typically 30 to 50% narrower than HSE06's, which may itself be too wide.", "With spin–orbit coupling a gap in r²SCAN is usually too narrow, so it needn't be nearer the real one than the gap without."], "values": {"refractive_index_at_long_wavelengths": 2.27, "electronic_permittivity": 5.16, "refractive_index_at_589_nm": 2.45, "refractive_index_at_589_nm_by_polarisation": {"across c": 2.63, "along c": 2.02}, "birefringence_at_long_wavelengths": 0.444, "birefringence_at_589_nm": 0.611, "abbe_number": null, "onset_of_direct_absorption_at_1_per_μm_eV": 2.36, "onset_above_band_gap_eV": 0.49, "onset_of_direct_absorption_at_10_per_μm_eV": 3.65, "direct_absorption_at_589_nm_per_μm": 0, "efficiency_of_an_ideal_solar_cell_0.5_μm_thick_by_direct_absorption_percent": 11.5}, "structure": {"cell": {"a": 6.267, "c": 18.471}, "sites": [["Rb", "6c", 0, 0, 0.1776], ["Pt", "3a", 0, 0, 0], ["Pt", "9e", 0.5, 0, 0], ["O", "18h", 0.1661, 0.8339, 0.615]], "relaxed_in": "r²SCAN", "starting_structure": "a calculated one from the Alexandria database"}, "ground_state": {"method": "r²SCAN", "program": "dft", "energy_above_hull_meV_per_atom": 30, "magnetic_order": "none"}, "notes_on_the_results": {"notes": ["Every transition is moved up by 1.06 eV, which without the coupling would make the least direct gap 2.50 eV, as in HSE06. The coupling narrows r²SCAN's least direct gap by 0.18 eV, to 1.27 eV, which the shift makes 2.33 eV. It narrows r²SCAN's band gap by 0.29 eV, and the same change turns the 2.16 eV in HSE06 into 1.87 eV.", "Some polarisation reaches 1 per μm at 2.34 eV, and at 2.82 eV all of them do, a spread of 0.47 eV. By axis, it is first reached at 2.34 eV across c and 2.82 eV along c.", "Up to 9 eV, the mean ε₂, smoothed by 0.1 eV, has peaks of 5.2 at 4.3 eV, 5.7 at 6.2 eV and 5.7 at 7.8 eV.", "The mean index rises by 0.1642 from 656 to 486 nm, for an Abbe number of 8.8, which doesn't count, since the crystal absorbs at or near those wavelengths.", "Sunlight (AM1.5G) offers 17.6 mA/cm² above the band gap of 1.87 eV, of which a film 500 nm thick on a mirror, with no reflection at its front, absorbs 8.1 by direct transitions. With only the radiative loss of a perfect absorber with that gap, a film's efficiency would be 11.5%. With so indirect a gap a real film also absorbs with a phonon's help, as silicon does, and could be far more efficient.", "Without the coupling, by the same functional and shift, absorption would reach 1 per μm at 2.50 eV, which is 0.34 eV above its band gap of 2.16 eV; the spread between polarisations would be 0.42 eV; the index at 589 nm would be 2.42; a film's efficiency would be 9.8%."]}, "run_times": {"this_property": ["r²SCAN single point (12 atoms, 4×4×4 k-mesh): 12 s on 4 vCPUs (Intel Xeon).", "HSE06 single point with band energies (12 atoms, 108 k-points, bands at 3 k-points): 52 s on 16 vCPUs (Intel Xeon).", "r²SCAN+SOC single point with band energies (12 atoms, 4×4×4 k-mesh, with a search for the band edges over many further k-points): 11 s on 16 vCPUs (Intel Xeon).", "r²SCAN+SOC single point with independent-particle optics (12 atoms, 200 k-points, 5,400-point k-mesh for the optics, 252 bands): 12 min on 16 vCPUs (Intel Xeon).", "r²SCAN single point with independent-particle optics (12 atoms, 200 k-points, 5,400-point k-mesh for the optics, 126 bands): 1.7 min on 16 vCPUs (Intel Xeon).", "r²SCAN single point with independent-particle optics (12 atoms, 108 k-points, 126 bands, k·p interpolation between the k-points): 70 s on 4 vCPUs (Intel Xeon).", "Together these used 3.9 vCPU-hours."]}}